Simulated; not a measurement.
{"formula": "CsKAu4P2", "space_group": "I-4m2", "property": "effective masses", "method": {"name": "r²SCAN+rVV10 without spin–orbit coupling or phonons, as the bare bands' conductivity masses, averaged over each edge's carriers at 300 K", "program": "The DFT code and BoltzTraP2 26.3.1", "known_error": "In our tests against HSE06 with spin–orbit coupling, r²SCAN's mean masses were 8% off for the electrons of 12 semiconductors and 13% off for the holes of nine, which were mostly too light."}, "notes": ["A carrier's mass is the harmonic mean over directions.", "The distance to the next band is the least at one k-point, among the states within 0.1 eV of the edge.", "Spin–orbit coupling on its heavy atoms can change the masses markedly.", "Spin–orbit coupling splits a degenerate valence top, and can make the holes' density-of-states mass lighter.", "The remaining notes are on the crystal's structure and ground state.", "With spin–orbit coupling a gap in r²SCAN+rVV10 is usually too narrow, so it needn't be nearer the real one than the gap without."], "caution": "The crystal's structure or ground state is in some doubt; see the notes after the results.", "values": {"electron_mass_mₑ": 0.22, "electron_masses_by_direction_mₑ": {"in the ab plane": 0.15, "along c": 3.0}, "electron_density_of_states_mass_mₑ": 0.48, "effective_density_of_conduction_states_at_300_K_per_cm3": 8.4e+18, "conduction_bottom_at": "Γ", "distance_to_the_next_conduction_band_eV": 0.25, "hole_mass_mₑ": 0.5, "hole_masses_by_direction_mₑ": {"in the ab plane": 0.36, "along c": 1.9}, "hole_density_of_states_mass_mₑ": 1.6, "effective_density_of_valence_states_at_300_K_per_cm3": 5.2e+19, "valence_top_at": "Γ", "distance_to_the_next_valence_band_eV": 0.0}, "structure": {"cell": {"a": 5.853, "c": 14.529}, "sites": [["Cs", "2a", 0, 0, 0], ["K", "2c", 0, 0.5, 0.25], ["Au", "8i", 0.2475, 0, 0.3735], ["P", "2b", 0, 0, 0.5], ["P", "2d", 0, 0.5, 0.75]], "relaxed_in": "r²SCAN+rVV10", "starting_structure": "a calculated one from the Open Quantum Materials Database"}, "ground_state": {"method": "r²SCAN+rVV10", "program": "dft", "energy_above_hull_meV_per_atom": 49, "magnetic_order": "none"}, "notes_on_the_results": {"notes": ["Two bands meet at the valence top, to within 5 meV.", "The remaining notes are on the crystal's structure and ground state.", "The crystal's relaxation began in space group I-4 with 8 atoms in the primitive cell, and ended within 0.03 Å of the higher symmetry of space group I-4m2.", "At its size, the gap in r²SCAN+rVV10 is typically 20 to 40% too narrow, by our tests, and can be under half the real one."]}, "run_times": {"this_property": ["r²SCAN+rVV10 single point with band energies (8 atoms, 128 k-points, bands at 34 k-points): 32 s on 4 vCPUs (Intel Xeon).", "r²SCAN+rVV10 single point with band energies, 5 runs (8 atoms, 128 k-points): from 13 s (bands at 259 k-points) to 38 s (bands at 320 k-points) on 16 vCPUs, summing to 2.2 min.", "BoltzTraP2, band interpolation and Boltzmann transport (8 atoms, 4 bands, 741 irreducible k-points): 15 s on 4 vCPUs (Intel Xeon).", "Together these used 38 vCPU-minutes."]}}